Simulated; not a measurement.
{"material": "amorphous Ta₇₅Ba₂₅ oxide", "family": "amorphous high-κ oxides", "design": {"base": "Ta", "second": "Ba", "second_percent": 25, "third": null, "third_percent": 0, "fourth": null, "fourth_percent": 0, "nitrogen": 0}, "nominal_atomic_percent": {"Ba": 8.0, "O": 68.0, "Ta": 24.0}, "method": "One cell of this glass, which learned potentials quenched from the melt and DFT then relaxed. One cell's values scatter about the glass's. Springs kept the hot anions from pairing. So fast a quench leaves more disorder than a real glass has, and the composition may really crystallise or unmix. VASP then calculated the cells in r²SCAN+rVV10 at one k-point, without spin. A cell counts as relaxed if no force is over 0.15 eV/Å. A learned potential proposes how the ions follow a strain or a field, and directions in which it slides are pinned. That can leave one cell's modulus a fifth too high. The moduli are Voigt's averages, an upper bound. Neighbours are counted within 1.32 times the cation's usual distance to its three nearest anions, and their means are over the cations. The mean bond length averages each kind of bond's median. The formation energy is from the elements' crystals and molecules, whose runs had their own cutoff and k-meshes, with no correction. The electrons' responses are plain r²SCAN's. The spectrum is of independent electrons on a finer mesh, with the empty bands raised by HSE06's shift. Tauc's line is fitted where α is 30,000 to 200,000 per cm, and no gap is given where it ends well below the cells' lowest transitions. The index is at 633 nm, from ε∞ in a finite field, with that spectrum's dispersion.", "check_against_measurements": {"summary": "Against measurements on dense films and bulk glasses of oxides and oxynitrides, this method's mean error, and its root-mean-square error in a change, were: density 1% low and 5% (45 cases); Young's modulus 18% low and 21% (29 cases); index 1% high and 3% (34 cases); dielectric constant κ 3% low and 37% (76 cases); Tauc gap 13% low and 23% (31 cases, and 1 with no value). Over amorphous materials of all sorts, they were 1% high and 2% for 50 bond lengths, and 1% high and 13% for 53 coordination numbers. No formation energy or thermal conductivity was compared.", "properties": {"density": {"bar": "met", "least_change_taken_as_resolved": "12%"}, "Young's modulus": {"bar": "missed, with an error in a change of 21% (23% among films), against a bar of 11% and 64% for predicting no change", "least_change_taken_as_resolved": "26%"}, "refractive index": {"bar": "missed, with an error in a change of 4.1% among films, against a bar of 3.5% and 19% for predicting no change", "least_change_taken_as_resolved": "7%"}, "dielectric constant κ": {"bar": "missed, with an error in a change of 37% (45% among films), against a bar of 15% and 90% for predicting no change", "least_change_taken_as_resolved": "57%"}, "Tauc gap": {"bar": "missed, with an error in a change of 23%, against a bar of 9% and 39% for predicting no change", "least_change_taken_as_resolved": "26%"}, "mean bond length": {"bar": "missed, with an error in a change of 2.7% among films, against a bar of 2% and 22% for predicting no change", "least_change_taken_as_resolved": "4%"}, "mean coordination number": {"bar": "missed, with an error in a change of 13% (15% among films), against a bar of 10% and 69% for predicting no change", "least_change_taken_as_resolved": "17%"}}}, "atoms_in_the_cell": {"Ba": 8, "O": 68, "Ta": 24}, "density_g_per_cm3": 7.362, "youngs_modulus_gpa": 80.199, "mean_coordination": 6.5, "mean_bond_length_angstrom": 2.255, "formation_energy_ev_per_atom": -3.176, "static_dielectric_constant": 18.798, "refractive_index": 2.035, "tauc_gap_ev": 4.913, "bulk_modulus_gpa": 55.702, "shear_modulus_gpa": 31.824, "electronic_dielectric_constant": 3.991, "hse06_gap_between_levels_at_gamma_ev": 4.787, "failures": [], "structure_from_the_learned_potential": {"cubic_cell_side_angstrom": 11.415, "positions_angstrom": {"Ba": [[2.364, 3.016, 8.279], [1.265, 4.551, 0.757], [4.661, 11.081, 3.393], [8.236, 5.612, 3.762], [5.057, 7.21, 6.015], [2.475, 8.721, 0.945], [5.199, 6.29, 10.464], [7.475, 9.675, 8.707]], "O": [[3.402, 9.141, 4.563], [2.623, 10.634, 6.726], [2.622, 4.392, 5.668], [1.445, 7.011, 5.475], [1.386, 2.129, 1.966], [0.83, 8.779, 3.617], [0.815, 10.968, 5.011], [7.053, 8.075, 4.187], [0.526, 2.571, 4.778], [9.584, 10.071, 4.196], [9.354, 7.078, 7.465], [5.134, 4.254, 1.036], [8.483, 2.94, 11.161], [7.091, 2.672, 6.075], [1.126, 9.157, 9.232], [4.533, 10.732, 9.035], [3.741, 0.07, 0.292], [6.702, 7.216, 8.547], [3.537, 6.638, 3.872], [3.463, 8.363, 9.676], [1.428, 6.712, 10.732], [6.151, 6.542, 2.271], [5.085, 1.956, 9.072], [3.173, 5.566, 8.864], [5.15, 9.025, 1.788], [6.244, 4.537, 8.36], [7.838, 2.075, 8.58], [10.719, 3.855, 10.368], [2.231, 2.355, 10.847], [5.209, 4.688, 4.276], [10.862, 0.659, 2.926], [7.234, 3.482, 2.64], [7.384, 10.134, 2.893], [4.55, 2.857, 6.595], [9.942, 1.053, 5.744], [7.347, 5.679, 6.183], [3.487, 6.326, 1.235], [7.261, 0.29, 4.855], [6.703, 11.118, 10.583], [11.369, 8.835, 6.333], [7.358, 5.099, 0.104], [8.139, 1.238, 2.599], [10.16, 7.168, 4.629], [10.026, 9.511, 10.116], [10.354, 1.024, 9.859], [6.145, 9.602, 6.184], [8.795, 4.632, 8.979], [7.551, 8.433, 0.33], [8.79, 9.817, 6.486], [2.998, 4.226, 3.109], [1.86, 0.106, 9.147], [5.473, 2.105, 3.96], [9.472, 10.335, 1.029], [9.112, 7.837, 2.233], [2.927, 1.687, 4.364], [0.583, 6.452, 7.958], [0.728, 11.141, 0.048], [10.795, 4.949, 5.894], [11.276, 8.128, 1.085], [9.466, 6.838, 10.654], [9.019, 3.199, 4.532], [2.208, 11.24, 2.46], [2.702, 8.305, 7.263], [9.988, 5.081, 1.368], [10.574, 2.804, 7.673], [10.914, 11.018, 7.796], [0.677, 5.986, 3.002], [5.827, 1.866, 0.379]], "Ta": [[9.549, 8.453, 0.275], [9.247, 11.163, 2.627], [10.476, 10.704, 5.998], [11.017, 7.604, 2.99], [0.039, 10.752, 9.61], [7.855, 5.924, 7.894], [2.03, 0.952, 0.582], [2.084, 5.643, 4.323], [7.533, 9.764, 5.012], [4.566, 5.431, 2.418], [10.941, 6.891, 6.476], [6.81, 8.399, 2.117], [1.926, 9.185, 5.579], [9.281, 4.99, 11.128], [1.244, 1.008, 3.601], [2.875, 9.978, 8.503], [2.063, 7.04, 9.079], [10.456, 3.036, 5.743], [9.561, 2.618, 9.339], [4.056, 3.241, 4.788], [5.173, 0.572, 10.448], [6.886, 3.329, 0.842], [7.361, 2.088, 4.233], [6.237, 2.818, 7.766]]}}, "structure_relaxed_by_dft": {"cubic_cell_side_angstrom": 11.377, "positions_angstrom": {"Ba": [[2.287, 2.964, 8.294], [1.313, 4.504, 0.765], [4.581, 11.029, 3.311], [8.318, 5.649, 3.782], [5.05, 7.273, 5.937], [2.496, 8.631, 0.986], [5.247, 6.167, 10.481], [7.691, 9.632, 8.718]], "O": [[3.435, 9.059, 4.523], [2.574, 10.579, 6.655], [2.584, 4.347, 5.712], [1.441, 6.984, 5.466], [1.329, 2.113, 1.938], [0.904, 8.774, 3.626], [0.782, 10.946, 4.944], [7.028, 8.046, 4.172], [0.54, 2.68, 4.692], [9.592, 10.089, 4.071], [9.318, 7.088, 7.468], [5.211, 4.068, 1.165], [8.553, 2.859, 11.116], [7.01, 2.573, 6.041], [1.111, 9.117, 9.177], [4.46, 10.705, 8.967], [3.733, 11.349, 0.337], [6.663, 7.24, 8.481], [3.522, 6.544, 3.878], [3.455, 8.311, 9.655], [1.384, 6.728, 10.766], [6.147, 6.461, 2.299], [5.128, 1.899, 9.077], [3.136, 5.479, 8.974], [5.077, 8.901, 1.725], [6.226, 4.519, 8.348], [7.879, 2.103, 8.513], [10.739, 3.896, 10.348], [2.315, 2.285, 10.823], [5.149, 4.608, 4.357], [10.665, 0.848, 2.944], [7.137, 3.663, 2.808], [7.252, 10.106, 2.786], [4.497, 2.782, 6.644], [10.066, 1.077, 5.809], [7.331, 5.644, 6.158], [3.532, 6.178, 1.235], [7.792, 0.432, 4.411], [6.646, 10.944, 10.551], [11.355, 8.841, 6.311], [7.383, 4.915, 0.222], [7.901, 1.517, 2.157], [10.132, 7.26, 4.651], [9.972, 9.517, 10.156], [10.408, 1.067, 9.817], [5.986, 10.03, 5.744], [8.767, 4.652, 8.992], [7.497, 8.374, 0.301], [8.676, 9.753, 6.348], [2.963, 4.148, 3.145], [1.77, 0.125, 8.991], [5.402, 2.006, 4.016], [9.354, 10.347, 1.139], [9.06, 7.809, 2.242], [2.852, 1.628, 4.379], [0.591, 6.456, 7.969], [0.73, 11.058, 0.024], [10.747, 4.991, 5.871], [11.243, 8.202, 1.125], [9.439, 6.831, 10.699], [9.006, 3.211, 4.569], [2.111, 11.196, 2.449], [2.737, 8.246, 7.217], [9.987, 5.028, 1.437], [10.643, 2.887, 7.685], [10.616, 10.825, 7.799], [0.668, 6.018, 2.988], [5.83, 1.8, 0.34]], "Ta": [[9.506, 8.477, 0.341], [9.034, 11.369, 2.614], [10.411, 10.607, 5.909], [10.992, 7.646, 3.004], [0.021, 10.733, 9.53], [7.815, 5.916, 7.876], [2.016, 0.889, 0.606], [2.051, 5.571, 4.326], [7.516, 9.779, 4.817], [4.599, 5.286, 2.453], [10.917, 6.861, 6.476], [6.749, 8.314, 2.065], [1.925, 9.119, 5.507], [9.283, 4.979, 11.151], [1.159, 1.038, 3.592], [2.829, 9.915, 8.431], [2.068, 6.996, 9.115], [10.458, 3.021, 5.749], [9.571, 2.654, 9.319], [3.986, 3.162, 4.848], [5.138, 0.486, 10.432], [7.01, 3.091, 0.969], [7.295, 2.254, 4.175], [6.206, 2.784, 7.771]]}}, "run_times": ["melt and quench on the learned potential PET-MAD-S 1.6 (with VASP's single points, to correct its pressure), 6 runs (100 atoms): 7,286 to 10,994 s each on 4 vCPUs (AMD EPYC).", "r²SCAN+rVV10 relaxation in VASP, 6 runs (100 atoms): 743 to 3,714 s each on 16 vCPUs (AMD EPYC, Intel Xeon).", "r²SCAN response to a field in VASP, 4 runs (100 atoms): 1,160 to 3,795 s each on 16 vCPUs (AMD EPYC, Intel Xeon).", "r²SCAN+rVV10 force constants in VASP, 4 runs (100 atoms): 911 to 1,500 s each on 16 vCPUs (AMD EPYC, Intel Xeon).", "r²SCAN+rVV10 elastic constants in VASP, 6 runs (100 atoms): 842 to 1,855 s each on 16 vCPUs (AMD EPYC, Intel Xeon).", "HSE06 levels in VASP, 4 runs (100 atoms): 293 to 529 s each on 16 vCPUs (AMD EPYC, Intel Xeon).", "r²SCAN optical spectrum in VASP, 4 runs (100 atoms): 1,030 to 1,357 s each on 16 vCPUs (AMD EPYC)."]}